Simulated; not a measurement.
{"material": "amorphous SiO₂/largely crystalline HfO₂ with an oxide layer of 50% Li and 50% Sc", "family": "dipole layers between amorphous silica and largely crystalline hafnia", "design": {"dopant": "Sc", "codopant": "Li", "share": 50}, "added_cations_1e14_per_cm2": {"Li": 3.63, "Sc": 3.63}, "method": "Learned potentials made this structure. NEP89 quenched the two films, and PET-MAD relaxed them, and then, with every mass set to 25 u, melted the middle of the stack at 5000 K, held it at 3200 K for 4.5 ps, cooled it to 1400 K in 9 ps and then to 100 K, and relaxed it. r²SCAN at 500 eV (PAW, Γ point, dipole correction) then relaxed it for up to 12 steps, towards 0.12 eV/Å. Atoms tagged 0 stayed where the potentials put them, and those tagged 2 moved as one body. The undoped stacks' and crystalline oxides' values were calculated beforehand in the DFT code, with the same PAW files. A threshold shift is the vacuum step of a blank, which is the same stack with a layer of HfO₂, less this stack's.", "check_against_measurements": "This method missed its check: for six elements, differences between mean shifts were 0.32 V off, where 0.25 was allowed and predicting no change gives 0.44. That supports a large change's direction, and not its size. The other quantities are unchecked. No measured shift was compared for Li. Measured with Sc alone, in other stacks: −0.05 V for a whole film of its oxide, with fixed charge taken out (Adachi et al., ECS Transactions 11(4), 157, 2007).", "limits": "There is no silicon channel, gate metal or fixed charge, and the layer was put at the interface by hand. The potentials have no explicit long-range electrostatics. PET-MAD's energies favour large dipoles more than r²SCAN's do, so it probably exaggerates differences between layers. The slab's free faces can set its gap. The melt's height is fixed by an assumed volume for each oxide, which the added thickness mostly repeats.", "note": "This is one small glass. Its step scatters from glass to glass by 0.6 to 1.2 V, depending on the layer, so only the mean of many is a prediction. A state's shares are as the DFT code divides it among the atoms, and another division would give other shares.", "zero_of_the_shifts": "The blank only adds HfO₂ to HfO₂, which should shift nothing, yet its vacuum step lies 0.26 ± 0.05 V from that of the stack with no layer, for an unknown cause. So the zero of these shifts is unsure by about that much, and those from the blank were mostly more negative than the measured ones.", "threshold_shift_of_all_cells_V": {"mean": -0.654, "standard_error": 0.082, "cells": 128, "mean_from_the_stack_with_no_layer": -0.389}, "r2SCAN": {"vacuum_step_hafnia_less_silica_eV": -0.011, "slab_gap_eV": 4.214, "highest_filled_state_shares": {"O": 0.95, "Si": 0.0, "Hf": 0.05, "Sc": 0.0, "Li": 0.0}, "lowest_empty_state_shares": {"O": 0.64, "Si": 0.21, "Hf": 0.01, "Sc": 0.12, "Li": 0.02}, "threshold_shift_V": -1.219, "largest_force_left_eV_per_angstrom": 0.095, "dopants": {"Li": {"effective_coordination_number": 3.48, "oxygen_bond_angstrom": 1.985, "share_of_its_oxygens_on_Si": 0.5, "share_of_its_oxygens_on_Hf": 0.5}, "Sc": {"effective_coordination_number": 3.7, "oxygen_bond_angstrom": 1.973, "share_of_its_oxygens_on_Si": 0.5, "share_of_its_oxygens_on_Hf": 0.43}}, "Si_O_Si_bridges": 43, "oxygens_on_one_Si": 10, "O_O_bonds": 0}, "structure_from_the_learned_potentials": {"cell_angstrom": [10.5, 10.5, 28.0], "elements": "O Si O O Si Si O O O O O Si O Si O Si O O Si O O O O Si Si O Si O Si O Si O O O Si Si O O Si O O O Si O Si O Si Si Si O O O Si Si O O O Si O O O O O O O Si O O O O O O O O O Hf Hf O O O O O O O O Hf O O O O O O O Hf O O O O O O Hf Hf O O O O Hf O Hf Hf O O O Hf Hf O O O O Hf O O O Hf O Hf O O O Hf Hf Hf O Hf O Hf O Hf Hf Hf Hf O O Hf O Sc O Li O O Li Sc O Li O O Sc Sc O Li", "tags": "1000001100100110001011011011110010101011100100010011000011100010000010102122111222221221122212122111122111111221111212211121222222222211112211111111111111111111", "positions_angstrom": [[8.534, 9.494, 9.618], [5.124, 1.172, 6.19], [5.323, 3.706, 8.528], [8.865, 1.651, 5.892], [7.66, 2.62, 6.411], [10.136, 1.412, 6.862], [7.766, 1.542, 12.408], [3.645, 0.409, 10.359], [8.237, 4.099, 6.159], [4.528, 6.225, 8.534], [0.646, 8.559, 12.184], [8.641, 9.618, 8.019], [7.549, 8.554, 5.168], [3.509, 1.001, 11.858], [2.923, 2.493, 11.761], [0.167, 6.698, 8.554], [8.772, 8.165, 7.317], [3.753, 8.69, 8.994], [2.863, 9.956, 9.336], [9.89, 0.076, 7.741], [9.135, 4.216, 10.181], [5.032, 1.074, 12.446], [0.75, 8.021, 7.757], [1.329, 8.0, 10.843], [1.044, 9.848, 13.076], [2.434, 0.303, 8.053], [7.362, 8.7, 10.533], [8.054, 7.514, 11.263], [2.238, 3.718, 10.955], [3.384, 4.436, 10.005], [5.025, 7.752, 8.578], [9.002, 6.321, 5.349], [6.252, 1.784, 10.237], [10.246, 2.674, 7.891], [9.4, 1.732, 12.315], [6.013, 2.256, 8.724], [8.83, 5.704, 13.009], [3.163, 4.462, 7.13], [10.048, 3.033, 9.589], [1.837, 4.817, 12.037], [9.873, 2.961, 13.257], [3.552, 1.296, 5.809], [1.809, 5.321, 6.828], [2.432, 0.089, 12.653], [9.44, 5.14, 6.377], [1.423, 5.681, 8.381], [2.34, 0.419, 6.443], [8.326, 6.204, 14.463], [8.935, 7.883, 5.709], [7.305, 10.165, 7.295], [1.457, 9.442, 9.998], [8.998, 5.142, 15.547], [4.047, 4.688, 8.522], [1.264, 8.144, 6.208], [5.156, 1.198, 7.827], [0.493, 4.634, 6.108], [6.233, 8.078, 9.562], [6.448, 0.961, 11.634], [9.733, 1.717, 10.649], [9.471, 5.82, 7.855], [0.996, 1.225, 6.038], [10.416, 8.448, 5.304], [2.745, 7.344, 11.022], [2.024, 6.709, 5.962], [6.22, 2.295, 5.699], [6.49, 9.203, 6.247], [7.465, 2.416, 8.015], [5.609, 8.139, 7.102], [0.136, 7.122, 10.103], [2.268, 9.375, 5.921], [1.12, 3.221, 9.937], [5.518, 10.246, 5.512], [4.436, 4.934, 22.782], [6.046, 3.119, 17.153], [6.921, 10.183, 21.015], [8.396, 3.183, 22.401], [9.224, 6.835, 18.633], [5.591, 8.291, 15.489], [5.679, 4.943, 19.243], [1.671, 3.18, 21.016], [4.438, 8.432, 22.779], [6.918, 3.184, 21.019], [9.643, 3.192, 20.814], [4.439, 1.433, 22.779], [0.66, 1.615, 15.497], [5.806, 4.934, 21.309], [4.396, 10.185, 20.822], [8.424, 7.778, 14.883], [0.052, 6.746, 17.253], [1.671, 6.68, 21.018], [1.996, 1.428, 22.829], [9.691, 1.435, 22.768], [0.252, 10.14, 17.131], [0.557, 4.93, 21.301], [8.411, 1.39, 18.785], [7.25, 8.434, 22.83], [1.995, 4.928, 22.831], [2.753, 10.163, 17.917], [2.776, 6.992, 17.496], [5.529, 1.45, 19.164], [1.599, 1.31, 17.381], [0.56, 8.429, 21.299], [4.392, 6.685, 20.823], [8.381, 4.821, 18.512], [8.278, 8.798, 18.333], [3.119, 4.759, 18.665], [7.136, 1.416, 17.289], [3.757, 6.111, 13.657], [7.254, 8.645, 16.384], [0.561, 1.429, 21.298], [7.251, 1.432, 22.829], [0.49, 1.43, 19.127], [5.95, 10.28, 17.21], [9.644, 10.115, 18.779], [4.562, 3.292, 18.639], [1.996, 8.431, 22.829], [3.313, 2.236, 17.535], [6.92, 6.683, 21.019], [1.673, 10.181, 21.013], [1.494, 5.381, 17.455], [5.171, 5.64, 16.872], [1.285, 4.775, 15.443], [9.689, 4.936, 22.775], [9.602, 3.242, 18.68], [9.691, 8.432, 22.77], [8.397, 6.681, 22.403], [4.391, 3.188, 20.824], [9.644, 6.684, 20.814], [7.249, 4.933, 22.832], [3.141, 3.179, 22.408], [8.397, 10.182, 22.4], [5.808, 1.432, 21.308], [9.647, 10.184, 20.814], [3.143, 10.179, 22.405], [0.219, 8.438, 19.254], [7.192, 4.86, 16.808], [5.204, 8.327, 19.084], [10.277, 3.481, 15.341], [3.143, 6.679, 22.408], [5.809, 8.434, 21.307], [4.553, 10.164, 18.631], [7.544, 6.797, 17.311], [0.322, 4.982, 19.199], [4.38, 6.454, 18.572], [8.606, 2.907, 16.638], [4.984, 6.531, 15.091], [5.835, 5.526, 11.432], [2.145, 5.305, 13.908], [1.012, 9.395, 14.581], [6.783, 5.651, 14.781], [10.372, 4.9, 12.187], [7.731, 5.58, 11.303], [10.196, 0.381, 12.889], [1.518, 8.513, 17.617], [8.148, 0.068, 16.013], [6.706, 9.888, 11.395], [10.054, 10.456, 15.317], [3.924, 5.921, 11.764], [0.606, 3.325, 17.338], [10.257, 10.418, 10.08]]}, "structure_after_r2SCAN": {"cell_angstrom": [10.5, 10.5, 28.0], "elements": "O Si O O Si Si O O O O O Si O Si O Si O O Si O O O O Si Si O Si O Si O Si O O O Si Si O O Si O O O Si O Si O Si Si Si O O O Si Si O O O Si O O O O O O O Si O O O O O O O O O Hf Hf O O O O O O O O Hf O O O O O O O Hf O O O O O O Hf Hf O O O O Hf O Hf Hf O O O Hf Hf O O O O Hf O O O Hf O Hf O O O Hf Hf Hf O Hf O Hf O Hf Hf Hf Hf O O Hf O Sc O Li O O Li Sc O Li O O Sc Sc O Li", "tags": "1000001100100110001011011011110010101011100100010011000011100010000010102122111222221221122212122111122111111221111212211121222222222211112211111111111111111111", "positions_angstrom": [[8.524, 9.47, 9.614], [5.124, 1.172, 6.19], [5.323, 3.706, 8.528], [8.865, 1.651, 5.892], [7.66, 2.62, 6.411], [10.136, 1.412, 6.862], [7.756, 1.455, 12.39], [3.633, 0.407, 10.362], [8.237, 4.099, 6.159], [4.528, 6.225, 8.534], [0.714, 8.475, 12.192], [8.641, 9.618, 8.019], [7.549, 8.554, 5.168], [3.506, 0.996, 11.865], [2.986, 2.511, 11.758], [0.167, 6.698, 8.554], [8.772, 8.165, 7.317], [3.753, 8.69, 8.994], [2.855, 9.95, 9.341], [9.89, 0.076, 7.741], [9.188, 4.171, 10.193], [5.029, 1.038, 12.456], [0.75, 8.021, 7.757], [1.346, 7.945, 10.829], [1.055, 9.791, 13.066], [2.434, 0.303, 8.053], [7.361, 8.662, 10.533], [8.064, 7.5, 11.293], [2.206, 3.665, 10.928], [3.347, 4.414, 9.98], [5.025, 7.752, 8.578], [9.002, 6.321, 5.349], [6.241, 1.766, 10.233], [10.246, 2.674, 7.891], [9.388, 1.609, 12.268], [6.013, 2.256, 8.724], [8.676, 5.493, 12.998], [3.163, 4.462, 7.13], [10.066, 2.974, 9.588], [1.694, 4.738, 11.97], [9.883, 2.819, 13.208], [3.552, 1.296, 5.809], [1.809, 5.321, 6.828], [2.408, 0.104, 12.649], [9.44, 5.14, 6.377], [1.423, 5.681, 8.381], [2.34, 0.419, 6.443], [8.174, 5.922, 14.479], [8.935, 7.883, 5.709], [7.305, 10.165, 7.295], [1.466, 9.409, 10.002], [8.854, 4.815, 15.509], [4.047, 4.688, 8.522], [1.264, 8.144, 6.208], [5.156, 1.198, 7.827], [0.493, 4.634, 6.108], [6.254, 8.024, 9.546], [6.425, 0.915, 11.62], [9.696, 1.647, 10.603], [9.471, 5.82, 7.855], [0.996, 1.225, 6.038], [10.416, 8.448, 5.304], [2.749, 7.258, 10.955], [2.024, 6.709, 5.962], [6.22, 2.295, 5.699], [6.49, 9.203, 6.247], [7.465, 2.416, 8.015], [5.609, 8.139, 7.102], [0.112, 7.127, 10.089], [2.268, 9.375, 5.921], [1.157, 3.051, 9.899], [5.518, 10.246, 5.512], [4.28, 4.569, 22.765], [5.896, 2.768, 17.136], [6.765, 9.818, 20.998], [8.24, 2.818, 22.384], [9.097, 6.47, 18.624], [5.435, 7.959, 15.527], [5.531, 4.572, 19.219], [1.515, 2.815, 20.999], [4.283, 8.067, 22.762], [6.762, 2.819, 21.002], [9.487, 2.827, 20.797], [4.283, 1.068, 22.762], [0.412, 1.279, 15.491], [5.65, 4.569, 21.292], [4.24, 9.82, 20.805], [8.304, 7.491, 14.914], [-0.091, 6.381, 17.231], [1.515, 6.315, 21.001], [1.84, 1.063, 22.812], [9.535, 1.07, 22.751], [0.121, 9.759, 17.103], [0.402, 4.565, 21.284], [8.277, 1.033, 18.76], [7.094, 8.069, 22.813], [1.84, 4.563, 22.814], [2.617, 9.826, 17.898], [2.658, 6.645, 17.465], [5.368, 1.1, 19.147], [1.45, 0.954, 17.341], [0.405, 8.064, 21.281], [4.236, 6.32, 20.806], [8.234, 4.467, 18.504], [8.138, 8.452, 18.339], [2.971, 4.415, 18.666], [7.002, 1.079, 17.269], [3.664, 5.838, 13.612], [7.096, 8.314, 16.425], [0.405, 1.064, 21.281], [7.096, 1.067, 22.812], [0.359, 1.071, 19.088], [5.833, 9.93, 17.23], [9.516, 9.752, 18.767], [4.406, 2.932, 18.619], [1.84, 8.066, 22.812], [3.138, 1.917, 17.492], [6.764, 6.318, 21.002], [1.518, 9.816, 20.996], [1.372, 5.038, 17.453], [5.035, 5.274, 16.866], [1.187, 4.45, 15.426], [9.533, 4.57, 22.758], [9.455, 2.89, 18.664], [9.535, 8.066, 22.753], [8.241, 6.316, 22.385], [4.235, 2.823, 20.807], [9.488, 6.319, 20.796], [7.093, 4.568, 22.815], [2.986, 2.814, 22.391], [8.241, 9.816, 22.382], [5.652, 1.067, 21.29], [9.491, 9.819, 20.796], [2.987, 9.814, 22.388], [0.082, 8.076, 19.233], [7.049, 4.511, 16.803], [5.062, 7.97, 19.056], [10.157, 3.186, 15.358], [2.987, 6.314, 22.391], [5.653, 8.068, 21.29], [4.409, 9.81, 18.627], [7.408, 6.448, 17.31], [0.173, 4.636, 19.18], [4.239, 6.094, 18.571], [8.461, 2.591, 16.636], [4.816, 6.218, 15.128], [5.825, 5.5, 11.352], [2.023, 5.082, 13.867], [1.045, 9.289, 14.55], [6.636, 5.375, 14.783], [10.235, 4.588, 12.277], [7.721, 5.556, 11.253], [10.166, 0.236, 12.773], [1.408, 8.162, 17.61], [8.003, -0.268, 15.998], [6.65, 9.843, 11.359], [9.904, 10.055, 15.32], [3.918, 5.838, 11.734], [0.471, 2.996, 17.322], [10.257, 10.34, 10.131]]}, "run_times": ["melt and quench of 2 cells with the learned potential PET-MAD, 64 runs (160 atoms): 2,253 to 5,041 s each on 4 vCPUs (AMD EPYC, Intel Xeon).", "r²SCAN relaxation, 128 runs (160 atoms): 98 to 742 s each on 16 vCPUs (AMD EPYC, Intel Xeon).", "HSE06 single point, 4 runs (160 atoms): 437 to 565 s each on 16 vCPUs (AMD EPYC)."]}